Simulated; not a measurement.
{"formula": "BaTiO3", "space_group": "Amm2", "property": "point defect", "of": {"defect": "Mn on Ti's site"}, "method": {"name": "r²SCAN supercell at one k-point, searched from several starting structures in PBEsol, relaxed in VASP, given its energies by single points in our DFT code, corrected for its size, and set against HSE06's band edges, with VASP's changes of energy in a larger supercell of 130 atoms", "program": "VASP 6.6.1 for the supercells' structures, with our DFT code for their energies, our DFT code for the band edges and the permittivity, and pydefect 0.10.1 for the correction", "known_error": "Twenty-nine levels of Ti to Cu, nearly all in tetrahedral semiconductors, were 0.2 eV from measured ones on average, but both in gaps of over 3.5 eV were 0.8 too high; formation energies were 0.5 eV off for Schottky and Frenkel pairs, nearly all in halides, and a like calculation of neutral oxygen vacancies was 0.8 eV off; those tests had no larger supercell. All those tests but the oxygen vacancies' had VASP's energies for the supercells, and not our DFT code's. The cells weren't relaxed again in our DFT code, which would usually change the energies only slightly. A capture's relaxation and emission peak are more sensitive to that."}, "notes": ["Charges from +3 to −3 were calculated, in a supercell of 60 atoms whose images lie 9.8 Å apart. There, at one mean-value k-point, away from Γ, VASP relaxed 44 defect structures with PBEsol, and then, with r²SCAN, the best at each charge that the defect held. A relaxation stops, often at its first step in the second functional, once it is predicted to gain under 4 meV more in the first or 8 meV in the second, and that gain is counted. One that runs out of steps may have up to 50 meV left. The size correction (after Kumagai and Oba) uses a static permittivity taken as 22 to over 200 by axis. In our DFT code's perturbation theory with r²SCAN a polar vibration is imaginary, at 74i cm⁻¹, so the crystal has no static permittivity of its own, and that vibration is taken as real and very soft.", "Where Mn has a partly filled d or f shell, its levels are less sure, since r²SCAN misplaces such a shell.", "The remaining notes are on the crystal's structure and ground state.", "The gap in r²SCAN is typically 20 to 30% too narrow, by our tests."], "caution": "Some of these results are doubtful; see the notes after them.", "structure": {"cell": {"a": 3.963, "b": 5.716, "c": 5.749}, "sites": [["Ba", "2a", 0, 0, 0], ["Ti", "2b", 0.5, 0, 0.4844], ["O", "2a", 0, 0, 0.5181], ["O", "4e", 0.5, 0.243, 0.2713]], "relaxed_in": "r²SCAN", "starting_structure": "a measured one from the Crystallography Open Database"}, "values": {"host_band_gap_eV": 3.75, "stable_charges": null, "transition_levels": [{"charges": "+3/+2", "above_valence_band_eV": null, "below_conduction_band_eV": null}, {"charges": "+2/+1", "above_valence_band_eV": null, "below_conduction_band_eV": null}, {"charges": "+1/0", "above_valence_band_eV": 0.82, "below_conduction_band_eV": 2.92}, {"charges": "0/-1", "above_valence_band_eV": 2.37, "below_conduction_band_eV": 1.38}, {"charges": "-1/-2", "above_valence_band_eV": 2.6, "below_conduction_band_eV": 1.14}], "formation_energy_with_fermi_level_at_valence_band_top_eV": {"+3": null, "+2": null, "+1": -0.17, "0": 0.65, "-1": 3.02, "-2": 5.63}, "formation_energy_with_fermi_level_in_mid_gap_eV": 0.65, "growth_for_these_energies": {"favours_the_defect": "most", "chemical_potentials_from_elements_at_0_K_eV": {"Mn": -5.02, "Ti": -8.88}, "in_equilibrium_with": ["solid Ba₂MnTiO₆ from our own calculations"]}, "unpaired_electrons": {"+3": 2, "+2": 1, "+1": 2, "0": 3, "-1": 4, "-2": 5}, "capture_of_a_carrier": {"charge_before": -1, "captures": "hole", "zero_phonon_line_eV": 2.37, "relaxation_energy_eV": 1.15, "mean_phonon_energy_meV": 63, "huang_rhys_factor": 18.2, "classical_barrier_to_nonradiative_capture_eV": 0.32, "emission_peak_if_radiative_eV": 1.22, "emission_width_at_300_K_eV": 0.69}}, "ground_state": {"method": "r²SCAN", "program": "our DFT code", "energy_above_hull_meV_per_atom": 0, "magnetic_order": "none"}, "notes_on_the_results": {"notes": ["By its imaginary polar vibration the perfect crystal would distort at 0 K, and these numbers are for the undistorted form.", "Aligned by the mean electrostatic potential, HSE06's valence-band top lies 0.71 eV below r²SCAN's, and its conduction-band bottom 0.42 eV above r²SCAN's, whose gap is 2.62 eV with the supercell's settings. Unless it is said below, a deep level stays put while those edges move, so its depth changes by that edge's shift.", "The formation energies and levels are from single points in our DFT code with r²SCAN, at the same k-point, on the structures that VASP relaxed: the perfect cell's and the defect's at charges of +3, +2, +1, 0, −1, −2 and −3. The elements' energies are our DFT code's too, as the chemical potentials are. The structures, the spins, the orbitals that decide which states count, the changes in the larger supercell and the relaxation that follows a capture are VASP's. So are r²SCAN's own gap and band edges above, and the energy by which the perfect crystal traps a carrier, which therefore compares only roughly with the energies here.", "With r²SCAN, VASP also relaxed the states that are stable or nearly so in a larger supercell, of 130 atoms whose images lie 12.6 Å apart, and corrected them likewise. That changed their energies by +0.11 eV at +2, +0.04 eV at +1, −0.02 eV at 0, +0.07 eV at −1 and +0.14 eV at −2. The results include those changes, while the structures, the relaxation that follows a capture and the energy of any state that wasn't run there are the first cell's. Counting from the valence-band top, the first cell alone gave (+3/+2) at 0.51 eV; (+2/+1) at 0.78 eV; (+1/0) at 0.88 eV; (0/−1) at 2.28 eV; (−1/−2) at 2.53 eV. Not all of that is settled.", "Not every state passed its checks in the larger supercell: at a charge of +3, a carrier that was held in the first cell didn't stay localised there. So that cell gives no settled energy at a charge of +3. Any figure for that charge is only rough, and takes its change from the nearest states that passed, as +0.11 eV at +3. That leaves the list of stable charges and the levels (+3/+2) and (+2/+1) unsettled.", "At a charge of +3, with two unpaired electrons and 53% of the atoms' spin on one Mn, it has 5 O at 1.66 to 1.81 Å, where Ti had 6 O at 1.85 to 2.21 Å (of which 1 O is now 2.52 Å away). At a charge of +2, with one unpaired electron and 65% of the atoms' spin on one Mn, it has 6 O at 1.71 to 2.30 Å, where Ti had 6 O at 1.85 to 2.21 Å. At a charge of +1, with two unpaired electrons and 86% of the atoms' spin on one Mn, it has 6 O at 1.75 to 2.27 Å, where Ti had 6 O at 1.85 to 2.21 Å. At a charge of 0, with three unpaired electrons and 94% of the atoms' spin on one Mn, it has 6 O at 1.85 to 2.11 Å, where Ti had 6 O at 1.85 to 2.21 Å. At a charge of −1, with four unpaired electrons and 94% of the atoms' spin on one Mn, it has 6 O at 1.93 to 2.23 Å, where Ti had 6 O at 1.85 to 2.21 Å.", "At a charge of −1 the defect can capture a hole from the valence-band top, which frees 2.37 eV. The atoms then move, by 2.3 amu^½ Å in mass-weighted distance, and give 1.15 eV to phonons, so the emission peaks at 1.22 eV. Of that relaxation, 0.29 eV is the correction for the cell's size, mostly for the ions' polarisation beyond it. The motion and its forces are only those within the cell. By the forces that set off that motion, the phonons' mean energy is 63 meV, and so the Huang–Rhys factor is 18. That makes the band 0.63 eV wide at half its height in the cold, and 0.69 eV at 300 K. The two states' parabolas cross 0.32 eV up, which is the classical barrier to capture without light. Any error in HSE06's gap passes into these energies. Stiff modes rule the phonons' mean energy, so the Huang–Rhys factor is a lower bound. This isn't the light of a transition within Mn's own d or f shells, which wasn't calculated. The hole is taken from its band's edge, though by this method it first traps itself in this crystal, by 0.31 eV, which would lower the zero-phonon line by as much. In our tests in GaN, this method's emission peaks were 0.15 to 0.9 eV too low.", "This method gives each carrier all of its band edge's move from r²SCAN to HSE06, or none of it, though a carrier may really take a part. Carriers that several atoms near the defect share, or that spread widely only in the larger supercell, are given none, which may leave the calculated state too low at a charge of +3, +2 and +1. So the energy at a charge of +3 or +2 turns on that, and isn't settled. That leaves the same results unsettled.", "These numbers aren't settled, and are only for information. The charges that came out stable are +3, +2, +1, 0, −1 and −2. With the Fermi level at the valence-band top, the formation energy came out at −1.38 eV at a charge of +3 and −0.87 eV at +2. Counted from the valence-band top, the runs put the level (+3/+2) at 0.51 eV and the level (+2/+1) at 0.70 eV.", "With the Fermi level at the valence-band top, the formation energy is 11.07 eV at a charge of −3. By these runs that charge is never stable, and in a larger cell the defect may not keep it.", "O₂ is taken as no richer than at 1000 K and 1 bar, and all else is at 0 K. With the Fermi level less than 0.17 eV above the valence-band top, or less than 0.93 eV below the conduction-band bottom, its energy is below zero, so it would form until it had pushed the Fermi level back.", "The charge −1 is stable by only 0.12 eV, which is within this method's error, so it may not be stable at all. Its structure at a charge of −2 isn't described here, and may differ by bonds that are broken or made. Only the nearest neighbours are listed, so longer bonds may be left out. In such a compound of Ti, HSE06's gap may be too wide as well as too narrow, and the levels' depths err with it. The edges' error also passes into the formation energies of charged states, and of those with a shallow or localised carrier."]}, "run_times": {"this_property": ["Our DFT code, r²SCAN single point, 10 runs: from 5 s (5 atoms, 128 k-points) to 57 s (60 atoms, 1 k-point, spin-polarised, charged cell) on 4 vCPUs, summing to 6.1 min.", "Our DFT code, HSE06 single point with band energies (5 atoms, 128 k-points, bands at 1 k-point): 14 s on 16 vCPUs (AMD EPYC).", "Our DFT code, r²SCAN single point with band energies (5 atoms, 250 k-points, bands at 4 k-points): 5 s on 4 vCPUs (AMD EPYC).", "Our DFT code, r²SCAN DFPT Γ-point phonons, permittivity and Born charges with their ground state (5 atoms, 128 k-points, further k-points of its own for the field's response): 18 s on 4 vCPUs (AMD EPYC).", "pydefect, finite-size charge corrections, 52 runs: 2 to 6 s each on 4 vCPUs (AMD EPYC), summing to 2.5 min.", "Its runs, timed or not, include those on the perfect crystal, and any on an element, but not those behind its hull of competing phases."]}}